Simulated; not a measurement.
{"formula": "Sc2AlSi2", "space_group": "P4/mbm", "property": "core-level shift in X-ray photoemission", "of": {"line": "Si 2p", "reference": "silicon, in space group 227"}, "method": {"name": "r²SCAN without spin–orbit coupling, with a core electron lifted to the Fermi level on one atom in a supercell of 40 atoms, and the valence electrons relaxed (ΔSCF). Our own script subtracts the reference crystal's result", "program": "VASP 6.6.1, with our DFT code and pydefect 0.10.1 for a charged supercell's images", "known_error": "In our tests on 43 lines of metals it missed the measured shifts by 0.3 eV on average, and Pd's and Pt's in intermetallics were about 0.6 too high."}, "notes": ["The reference is counted from its valence band's top, so the shift is higher than it would be from its Fermi level, by up to its gap. The reference's hole is corrected for its periodic images, and that is subtracted with it.", "A positive shift is a higher binding energy than the reference's. The initial-state part is from the level's depth in the ground state, and the screening part is positive where the hole is screened less well than in the reference. Satellites, vibrations and surfaces are left out.", "The level's depth is from the crystal's own cell, and the screening part from two runs of the supercell with the same settings, with the hole and without. There the hole's atom is a species of its own, and the others may have softer PAW files.", "The reference was calculated at its measured structure."], "structure": {"cell": {"a": 6.585, "c": 3.998}, "sites": [["Sc", "4g", 0.1759, 0.6759, 0], ["Al", "2b", 0, 0, 0.5], ["Si", "4h", 0.374, 0.874, 0.5]], "relaxed_in": "r²SCAN", "starting_structure": "a calculated one from the Materials Project"}, "values": {"binding_energy_from_the_fermi_level_eV": 98.68, "binding_energy_shift_eV": -0.11, "initial_state_part_eV": 0.2, "screening_part_eV": -0.31, "counted_from": "the Fermi level", "reference_counted_from": "the valence band's top"}, "ground_state": {"method": "r²SCAN", "program": "our DFT code", "energy_above_hull_meV_per_atom": 0, "magnetic_order": "none"}, "run_times": {"this_property": ["Our DFT code, r²SCAN DFPT permittivity and Born charges with their ground state (2 atoms, 9×9×9 k-mesh, further k-points of its own for the field's response): 3 s on 4 vCPUs (AMD EPYC).", "pydefect, image-charge correction: 2 s on 4 vCPUs (AMD EPYC).", "Its runs, timed or not, include those on its reference."]}}